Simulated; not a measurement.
{"material": "amorphous Hf₅₇Zr₄₃ oxide", "family": "amorphous high-κ oxides", "design": {"base": "Hf", "second": "Zr", "second_percent": 43, "third": null, "third_percent": 0, "fourth": null, "fourth_percent": 0, "nitrogen": 0}, "nominal_atomic_percent": {"Hf": 19.0, "O": 66.67, "Zr": 14.33}, "method": "One cell of this glass, which learned potentials quenched from the melt and DFT then relaxed. One cell's values scatter about the glass's. Springs kept the hot anions from pairing. So fast a quench leaves more disorder than a real glass has, and the composition may really crystallise or unmix. VASP then calculated the cells in r²SCAN+rVV10 at one k-point, without spin. A cell counts as relaxed if no force is over 0.15 eV/Å. A learned potential proposes how the ions follow a strain or a field, and directions in which it slides are pinned. That can leave one cell's modulus a fifth too high. The moduli are Voigt's averages, an upper bound. Neighbours are counted within 1.32 times the cation's usual distance to its three nearest anions, and their means are over the cations. The mean bond length averages each kind of bond's median. The formation energy is from the elements' crystals and molecules, whose runs had their own cutoff and k-meshes, with no correction. The electrons' responses are plain r²SCAN's. The spectrum is of independent electrons on a finer mesh, with the empty bands raised by HSE06's shift. Tauc's line is fitted where α is 30,000 to 200,000 per cm, and no gap is given where it ends well below the cells' lowest transitions. The index is at 633 nm, from ε∞ in a finite field, with that spectrum's dispersion.", "check_against_measurements": {"summary": "Against measurements on dense films and bulk glasses of oxides and oxynitrides, this method's mean error, and its root-mean-square error in a change, were: density 1% low and 5% (45 cases); Young's modulus 18% low and 21% (29 cases); index 1% high and 3% (34 cases); dielectric constant κ 3% low and 37% (76 cases); Tauc gap 13% low and 23% (31 cases, and 1 with no value). Over amorphous materials of all sorts, they were 1% high and 2% for 50 bond lengths, and 1% high and 13% for 53 coordination numbers. No formation energy or thermal conductivity was compared.", "properties": {"density": {"bar": "met", "least_change_taken_as_resolved": "12%"}, "Young's modulus": {"bar": "missed, with an error in a change of 21% (23% among films), against a bar of 11% and 64% for predicting no change", "least_change_taken_as_resolved": "26%"}, "refractive index": {"bar": "missed, with an error in a change of 4.1% among films, against a bar of 3.5% and 19% for predicting no change", "least_change_taken_as_resolved": "7%"}, "dielectric constant κ": {"bar": "missed, with an error in a change of 37% (45% among films), against a bar of 15% and 90% for predicting no change", "least_change_taken_as_resolved": "57%"}, "Tauc gap": {"bar": "missed, with an error in a change of 23%, against a bar of 9% and 39% for predicting no change", "least_change_taken_as_resolved": "26%"}, "mean bond length": {"bar": "missed, with an error in a change of 2.7% among films, against a bar of 2% and 22% for predicting no change", "least_change_taken_as_resolved": "4%"}, "mean coordination number": {"bar": "missed, with an error in a change of 13% (15% among films), against a bar of 10% and 69% for predicting no change", "least_change_taken_as_resolved": "17%"}}}, "known_limit": "In the comparison with measurements, five of nine films with much La or Zr had a calculated κ of 1.6 to 1.8 times the measured one, though two of LaLuO₃ had a third too little. So a rise in κ that comes from adding either may not be real.", "atoms_in_the_cell": {"Hf": 19, "O": 66, "Zr": 14}, "density_g_per_cm3": 8.436, "youngs_modulus_gpa": 180.044, "mean_coordination": 6.939, "mean_bond_length_angstrom": 2.154, "formation_energy_ev_per_atom": -3.723, "static_dielectric_constant": 27.481, "refractive_index": 2.219, "tauc_gap_ev": 4.996, "bulk_modulus_gpa": 160.372, "shear_modulus_gpa": 68.568, "electronic_dielectric_constant": 4.766, "hse06_gap_between_levels_at_gamma_ev": 4.753, "failures": [], "structure_from_the_learned_potential": {"cubic_cell_side_angstrom": 10.429, "positions_angstrom": {"Hf": [[6.95, 6.414, 8.24], [5.192, 8.197, 6.27], [9.965, 7.527, 8.665], [3.211, 3.034, 9.1], [9.847, 0.149, 3.215], [7.043, 9.426, 9.692], [4.606, 3.02, 3.792], [2.846, 5.965, 7.087], [3.184, 0.028, 3.659], [3.361, 7.348, 2.904], [8.542, 7.848, 5.56], [8.672, 2.97, 5.001], [6.44, 5.955, 3.687], [0.642, 9.762, 0.355], [8.682, 7.6, 1.314], [5.783, 4.131, 6.612], [8.899, 4.338, 2.11], [3.763, 0.292, 0.482], [6.203, 0.856, 5.774]], "O": [[5.042, 10.188, 6.976], [10.243, 6.95, 4.865], [6.829, 9.282, 5.303], [2.151, 1.935, 0.141], [8.087, 7.109, 9.737], [2.595, 6.03, 9.064], [4.046, 1.165, 9.111], [8.874, 6.39, 7.318], [0.105, 0.617, 9.188], [6.885, 6.673, 5.805], [5.197, 3.211, 9.969], [1.921, 5.939, 2.543], [3.479, 8.128, 7.568], [5.063, 4.786, 4.771], [8.193, 2.967, 0.605], [1.112, 10.042, 6.948], [8.254, 4.159, 6.459], [2.577, 3.623, 3.832], [5.904, 3.328, 2.249], [7.914, 10.377, 2.804], [9.026, 2.811, 8.548], [3.788, 4.051, 7.29], [1.138, 3.522, 8.828], [0.474, 3.788, 1.201], [3.723, 1.737, 2.275], [2.47, 9.599, 9.656], [10.247, 5.545, 9.311], [9.11, 8.905, 7.289], [6.47, 0.848, 0.3], [5.456, 6.383, 9.867], [3.219, 9.524, 5.513], [5.959, 2.251, 7.361], [1.291, 4.605, 6.251], [6.391, 2.768, 4.972], [8.742, 2.224, 3.049], [2.618, 6.675, 5.094], [1.318, 1.198, 3.913], [10.338, 2.298, 6.223], [0.635, 7.699, 10.385], [8.203, 1.106, 5.825], [10.334, 3.858, 3.943], [10.402, 1.16, 1.389], [10.078, 8.982, 2.089], [4.963, 6.225, 7.158], [4.973, 9.298, 10.057], [4.778, 5.863, 2.444], [7.81, 7.588, 3.454], [5.083, 7.7, 4.176], [9.904, 6.027, 1.793], [7.286, 5.618, 1.621], [6.385, 8.341, 8.023], [7.942, 4.643, 3.878], [3.761, 1.66, 5.065], [2.119, 10.402, 1.718], [6.877, 8.572, 1.234], [4.334, 9.307, 2.329], [1.996, 8.72, 3.591], [9.921, 9.508, 4.915], [7.736, 0.522, 8.496], [3.023, 7.321, 0.89], [5.642, 0.682, 3.664], [1.038, 7.223, 7.258], [9.071, 9.205, 10.211], [3.17, 4.409, 0.504], [6.766, 4.45, 8.436], [2.45, 1.845, 7.357]], "Zr": [[1.304, 8.507, 5.579], [1.849, 2.583, 5.617], [3.095, 10.364, 7.67], [1.449, 5.746, 0.455], [10.35, 2.451, 10.058], [9.973, 4.446, 7.607], [1.013, 5.48, 4.228], [3.894, 7.655, 9.576], [9.606, 0.493, 7.305], [7.08, 1.69, 2.012], [6.304, 9.138, 3.122], [6.965, 2.382, 9.13], [1.734, 2.365, 2.122], [5.264, 4.847, 0.741]]}}, "structure_relaxed_by_dft": {"cubic_cell_side_angstrom": 10.406, "positions_angstrom": {"Hf": [[6.921, 6.388, 8.276], [5.192, 8.166, 6.25], [9.951, 7.516, 8.635], [3.202, 3.04, 9.067], [9.831, 0.168, 3.214], [7.036, 9.373, 9.662], [4.589, 3.036, 3.779], [2.856, 5.943, 7.064], [3.188, 0.04, 3.642], [3.35, 7.327, 2.901], [8.517, 7.834, 5.554], [8.64, 2.969, 4.983], [6.421, 5.94, 3.677], [0.667, 9.744, 0.37], [8.682, 7.612, 1.341], [5.84, 4.126, 6.583], [8.865, 4.321, 2.093], [3.8, 0.307, 0.467], [6.183, 0.847, 5.762]], "O": [[5.034, 10.155, 6.965], [10.217, 6.938, 4.863], [6.818, 9.255, 5.286], [2.147, 1.914, 0.119], [8.065, 7.144, 9.732], [2.588, 5.993, 9.039], [4.06, 1.169, 9.069], [8.84, 6.374, 7.306], [0.121, 0.59, 9.167], [6.865, 6.639, 5.755], [5.161, 3.199, 9.959], [1.908, 5.926, 2.535], [3.473, 8.096, 7.532], [5.063, 4.783, 4.78], [8.165, 2.924, 0.594], [1.116, 10.056, 6.894], [8.16, 4.143, 6.454], [2.57, 3.632, 3.828], [5.905, 3.331, 2.252], [7.902, 10.353, 2.775], [9.005, 2.763, 8.509], [3.802, 4.043, 7.28], [1.119, 3.526, 8.81], [0.448, 3.776, 1.194], [3.732, 1.746, 2.266], [2.486, 9.568, 9.635], [10.189, 5.533, 9.298], [9.108, 8.894, 7.282], [6.388, 0.826, 0.317], [5.429, 6.383, 9.857], [3.225, 9.51, 5.491], [5.964, 2.25, 7.33], [1.287, 4.602, 6.248], [6.38, 2.758, 4.942], [8.72, 2.225, 3.042], [2.618, 6.659, 5.074], [1.319, 1.206, 3.906], [10.303, 2.331, 6.21], [0.625, 7.687, 10.359], [8.186, 1.1, 5.803], [10.31, 3.85, 3.937], [10.394, 1.158, 1.399], [10.084, 8.966, 2.106], [4.976, 6.207, 7.159], [4.971, 9.262, 9.996], [4.738, 5.819, 2.453], [7.808, 7.571, 3.44], [5.075, 7.671, 4.157], [9.873, 6.014, 1.793], [7.253, 5.591, 1.608], [6.413, 8.316, 7.971], [7.931, 4.637, 3.87], [3.766, 1.668, 5.053], [2.14, 10.4, 1.717], [6.849, 8.539, 1.237], [4.329, 9.284, 2.312], [1.993, 8.713, 3.577], [9.886, 9.486, 4.901], [7.705, 0.506, 8.486], [2.996, 7.309, 0.895], [5.624, 0.668, 3.661], [1.046, 7.212, 7.246], [9.05, 9.223, 10.237], [3.136, 4.378, 0.522], [6.767, 4.423, 8.477], [2.438, 1.854, 7.352]], "Zr": [[1.303, 8.491, 5.559], [1.849, 2.583, 5.605], [3.091, 10.343, 7.646], [1.429, 5.722, 0.458], [10.332, 2.424, 10.029], [9.932, 4.435, 7.591], [1.008, 5.471, 4.219], [3.844, 7.647, 9.558], [9.586, 0.516, 7.289], [7.053, 1.672, 2.006], [6.29, 9.113, 3.108], [6.932, 2.358, 9.12], [1.745, 2.374, 2.1], [5.256, 4.839, 0.745]]}}, "run_times": ["melt and quench on the learned potential PET-MAD-S 1.6, 6 runs (99 to 102 atoms): 3,828 to 8,744 s each on 4 vCPUs (AMD EPYC, Intel Xeon).", "r²SCAN+rVV10 relaxation in VASP, 6 runs (99 to 102 atoms): 273 to 552 s each on 16 vCPUs (AMD EPYC, Intel Xeon).", "r²SCAN response to a field in VASP, 4 runs (99 to 102 atoms): 1,158 to 2,438 s each on 16 vCPUs (AMD EPYC, Intel Xeon).", "r²SCAN+rVV10 force constants in VASP, 4 runs (99 to 102 atoms): 473 to 566 s each on 16 vCPUs (AMD EPYC, Intel Xeon).", "r²SCAN+rVV10 elastic constants in VASP, 5 runs (99 to 102 atoms): 878 to 1,605 s each on 16 vCPUs (AMD EPYC, Intel Xeon).", "HSE06 levels in VASP, 4 runs (99 to 102 atoms): 222 to 438 s each on 16 vCPUs (AMD EPYC).", "r²SCAN optical spectrum in VASP, 4 runs (99 to 102 atoms): 551 to 805 s each on 16 vCPUs (AMD EPYC, Intel Xeon).", "r²SCAN+rVV10 elastic constants in VASP, with no result: 1,509 s on 16 vCPUs (AMD EPYC)."]}